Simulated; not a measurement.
{"formula": "K2CuNbS4", "space_group": "Fddd", "property": "lattice thermal conductivity", "of": {"temperature_K": 300}, "method": {"name": "the phonons' Boltzmann equation with three-phonon, four-phonon and isotope scattering, and wave-like tunnelling between branches, on forces from r²SCAN+rVV10", "program": "The DFT code, phono3py 4.13 and FourPhonon 1.3, with our own scripts for the force constants", "known_error": "In our test of r²SCAN near 300 K on 7 crystals with such strongly damped phonons, it was typically a factor of 1.4 from the measured value, and mostly too low."}, "notes": ["The conductivity is a mean over directions, for the perfect lattice as it is at 0 K, whether or not that survives to this temperature.", "The force constants were fitted to the forces in 86 randomly displaced supercells, with Born charges found by perturbation theory with r²SCAN.", "The strongest bonds set the cubic forces' share, which says little of a loosely held atom.", "The carriers' medians are weighted by the heat that each mode carries, and that of the free path needn't be the product of the other two. These medians follow whichever modes still carry the heat, so more scattering can raise them.", "The carriers' speed along a direction is only its part that way, and the figures that name no direction are of the mean.", "Branches are counted from the lowest at each wavevector.", "The phonons' mesh has 540 wavevectors, and a listed mode's share of the heat is that of all its equivalent wavevectors together. The modes nearest Γ also stand for the longer waves that the mesh misses, so their shares, and those of the lowest frequencies, depend on the mesh. The four-phonon rates are sampled at random, so the lifetime and share of a mode that is scattered mostly that way can be far off.", "Tunnelling between branches is in the conductivity, and is left out of the shares of the heat and of the medians.", "Wavevectors q are in the reciprocal axes of the conventional cell.", "The remaining notes are on the crystal's structure and ground state.", "r²SCAN+rVV10 puts Cu's and Ag's filled d levels too high, so such a compound's gap is typically 0.6 to 1.1 eV too narrow, and can close."], "caution": "Some of these results are doubtful; see the notes after them.", "structure": {"origin_choice": 2, "cell": {"a": 5.525, "b": 12.969, "c": 22.868}, "sites": [["K", "16g", 0.125, 0.125, 0.446], ["Cu", "8a", 0.125, 0.125, 0.125], ["Nb", "8b", 0.125, 0.125, 0.625], ["S", "32h", 0.1196, 0.2732, 0.9313]], "relaxed_in": "r²SCAN+rVV10", "starting_structure": "a measured one from the Crystallography Open Database"}, "values": {"conductivity_W_per_m_K": 0.91, "conductivity_by_axis_W_per_m_K": {"a": 1.6, "b": 0.61, "c": 0.48}, "isotopically_pure_conductivity_W_per_m_K": 0.92, "conductivity_in_100_nm_grains_W_per_m_K": 0.81, "conductivity_by_axis_within_one_100_nm_grain_W_per_m_K": {"a": 1.5, "b": 0.5, "c": 0.4}, "frequency_below_which_heat_is_carried_in_100_nm_grains_cm-1": {"50%": 48, "90%": 169}, "percent_of_heat_by_the_lowest_three_branches_in_100_nm_grains": 34, "lattice_thermal_diffusivity_mm2_per_s": 0.61, "isochoric_heat_capacity_MJ_per_m3_K": 1.48, "heat_carriers": {"median_free_path_nm": 6.6, "median_speed_km_per_s": 2.0, "median_lifetime_ps": 3.0, "percent_of_heat_capacity_that_carries_half_the_heat": 1.6}, "heat_carriers_along_the_best_direction": {"median_speed_km_per_s": 2.1, "median_lifetime_ps": 1.9, "percent_of_heat_capacity_that_carries_half_the_heat": 2.1}, "heat_carriers_along_the_worst_direction": {"median_speed_km_per_s": 1.4, "median_lifetime_ps": 8.5, "percent_of_heat_capacity_that_carries_half_the_heat": 0.13}, "frequency_below_which_heat_is_carried_cm-1": {"50%": 44, "90%": 168}, "percent_of_heat_by_frequency_cm-1": {"0 to 20": 17, "20 to 40": 26, "40 to 60": 22, "60 to 80": 7, "80 to 100": 5, "100 to 120": 3, "120 to 140": 3, "140 to 160": 5, "160 to 180": 4, "180 to 200": 5, "over 200": 3}, "percent_of_heat_by_branch": {"1": 12, "2": 15, "3": 12, "4": 18, "5": 7, "6": 3, "7 to 48": 33}, "modes_that_carry_the_most_heat": [{"branch": 3, "at": "q = (0, 1/5, 0)", "equivalent_wavevectors": 2, "frequency_cm-1": 17, "speed_km_per_s": 3.3, "lifetime_ps": 36, "percent_of_heat": 3.2}, {"branch": 4, "at": "q = (1/9, 0, 0)", "equivalent_wavevectors": 2, "frequency_cm-1": 37, "speed_km_per_s": 5.3, "lifetime_ps": 8.5, "percent_of_heat": 2.8}, {"branch": 4, "at": "q = (1/9, 0, 1/3)", "equivalent_wavevectors": 4, "frequency_cm-1": 39, "speed_km_per_s": 4.8, "lifetime_ps": 6.1, "percent_of_heat": 2.5}, {"branch": 4, "at": "q = (1/9, 1/5, 1/3)", "equivalent_wavevectors": 8, "frequency_cm-1": 41, "speed_km_per_s": 4.6, "lifetime_ps": 3.9, "percent_of_heat": 2.5}, {"branch": 4, "at": "q = (1/9, 1/5, 0)", "equivalent_wavevectors": 4, "frequency_cm-1": 39, "speed_km_per_s": 5.0, "lifetime_ps": 4.8, "percent_of_heat": 2.1}, {"branch": 3, "at": "q = (0, 0, 1/3)", "equivalent_wavevectors": 2, "frequency_cm-1": 17, "speed_km_per_s": 3.5, "lifetime_ps": 22, "percent_of_heat": 2.0}, {"branch": 2, "at": "q = (0, 1/5, 1/3)", "equivalent_wavevectors": 4, "frequency_cm-1": 15, "speed_km_per_s": 2.0, "lifetime_ps": 32, "percent_of_heat": 1.9}, {"branch": 3, "at": "q = (0, 1/5, 1/3)", "equivalent_wavevectors": 4, "frequency_cm-1": 22, "speed_km_per_s": 2.8, "lifetime_ps": 14, "percent_of_heat": 1.6}], "heat_capacity_weighted_anharmonic_linewidth_percent_of_frequency": 5.0, "that_linewidth_without_four_phonon_scattering_percent": 3.3, "cubic_forces_at_classical_thermal_displacements_percent_of_harmonic": 20, "four_phonon_percent_of_heat_carrying_phonons_scattering": 18, "tunnelling_percent_of_conductivity": 20}, "ground_state": {"method": "r²SCAN+rVV10", "program": "dft", "energy_above_hull_meV_per_atom": 0, "magnetic_order": "none"}, "notes_on_the_results": {"notes": ["The conductivity would be 22% higher without four-phonon scattering, and 1% higher in the relaxation-time approximation.", "Our own correction for the longest sound waves, which phono3py's mesh samples poorly, gives 9% of the conductivity.", "The grains' walls are taken to scatter every phonon. The conductivity in grains includes 0.18 W/(m K) of tunnelling, which was calculated again with the walls' scattering added to the modes' widths. The values by axis within one grain include tunnelling.", "Tunnelling isn't calculated again for the mean values without four-phonon scattering and with one isotope of each element, but is held at 0.18 W/(m K).", "By the fitted force constants, the lowest optical mode at Γ is 31 cm⁻¹, moving the atoms mostly along a, with 38% of its kinetic energy on S, 28% on Nb, 20% on Cu and 13% on K; and the lowest mode of the waves that double the cell, at the zone-boundary point q = (0, 0, 1), is 17 cm⁻¹, with 37% of its kinetic energy on S, 26% on Nb, 19% on Cu and 18% on K. Under 40 cm⁻¹ the fit can be off by tens of cm⁻¹, and can hide a weak instability. A mode can be low because its atoms are heavy, so these shares needn't show which atom is held most loosely.", "At 300 K its phonons are strongly damped. Heat then also shifts their frequencies, which is left out, and can change the value by a third or more.", "A separate calculation of its harmonic spectrum, by frozen waves, found no imaginary mode at its own wavevectors."]}, "run_times": {"this_property": ["Drawing of randomly displaced supercells: 2 s on 4 vCPUs (AMD EPYC).", "r²SCAN+rVV10 single point, 90 runs: from 11 s (48 atoms, 6 k-points) to 43 s (80 atoms, 2×2×2 k-mesh) on 16 vCPUs, summing to 33 min.", "r²SCAN DFPT permittivity and Born charges with their ground state (16 atoms, 48 k-points, further k-points of its own for the field's response): 16 s on 16 vCPUs (Intel Xeon).", "phono3py and FourPhonon, phonon Boltzmann transport with three-phonon scattering and randomly sampled four-phonon processes, after a fit of force constants to given forces (16 atoms, 540 three-phonon q-points): 4.4 min on 16 vCPUs (Intel Xeon).", "Together these used 10 vCPU-hours."]}}